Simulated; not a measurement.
{"formula": "BaCaPd2As2", "space_group": "P-3m1", "property": "relaxed structure and formation energy", "method": {"name": "r²SCAN", "program": "dft", "known_error": "On compounds other than oxides and halides in our tests, it missed measured formation enthalpies by 0.06 eV per atom and volumes by 1.6% on average. Its competing phases and elements may have used any of our builds. Put on one zero, their energies agreed within 0.13 meV per atom in nine of ten, but about one magnetic run in fifty ended in another state."}, "notes": ["A learned potential took the relaxation's first steps, and DFT finished it. No distortion of lower symmetry was looked for, except any that an order of spins or orbitals brings, so the crystal may be unstable against one.", "The hull is built from a list of measured and predicted phases of these elements, in the same method. Most of those were relaxed by a learned potential and then loosely by DFT, which in a few left the potential's cell as it was.", "In our tests the cohesive energies of 22 transition metals missed by 0.4 eV per atom on average, and a compound carries its elements' errors in proportion.", "The states at the Fermi level are averaged over about 0.1 eV.", "Our list of phases has no other structure of this formula, so none was compared."], "values": {"formation_energy_eV_per_atom": -1.056, "energy_above_hull_meV_per_atom": 7, "cohesive_energy_eV_per_atom": 4.07, "band_gap_eV": 0.0, "states_at_fermi_level_per_eV_per_atom": 0.66, "unenhanced_sommerfeld_coefficient_mJ_per_K2_per_mol_of_atoms": 1.55, "density_g_per_cm3": 6.31, "volume_Å3_per_atom": 23.68, "magnetic_order": "none", "dimensions_of_bonding": 3, "is_polar": false, "nearest_neighbours_Å": {"Pd–As": 2.48, "Ca–Pd": 3.18, "Ba–As": 3.45}, "neighbours": {"Ba": "6 As at 3.45 Å [BaAs₆ octahedron, angles 77 to 103°]", "Ca": "6 Pd at 3.18 Å and 6 As at 3.22 Å [CaAs₆ octahedron, angles 84 to 96°]", "Pd": "3 As at 2.48 Å and 3 Ca at 3.18 Å [PdAs₃ trigonal plane]", "As": "3 Pd at 2.48 Å, 3 Ca at 3.22 Å and 3 Ba at 3.45 Å"}, "shortest_distances_of_other_pairs_Å": {"Ba–Pd": 3.49}, "lowest_mixture_of_other_formulas": [{"formula": "BaPdAs", "space_group": "P-6m2", "share_of_atoms": 0.5, "formation_energy_eV_per_atom": -1.069, "structure_is_from": "the Materials Project"}, {"formula": "CaPdAs", "space_group": "P-6m2", "share_of_atoms": 0.5, "formation_energy_eV_per_atom": -1.058, "structure_is_by_analogy": true}], "energy_above_that_mixture_meV_per_atom": 7}, "structure": {"cell": {"a": 4.294, "c": 8.896}, "sites": [["Ba", "1a", 0, 0, 0], ["Ca", "1b", 0, 0, 0.5], ["Pd", "2d", "1/3", "2/3", 0.2757], ["As", "2d", "1/3", "2/3", 0.7308]], "relaxed_in": "r²SCAN", "before_relaxation": {"source": "a calculated one from the Alexandria database", "space_group": "P-3m1", "cell": {"a": 4.319, "c": 9.006}, "sites": [["Ba", "1a", 0, 0, 0], ["Ca", "1b", 0, 0, 0.5], ["Pd", "2d", "1/3", "2/3", 0.2767], ["As", "2d", "1/3", "2/3", 0.7336]]}}, "notes_on_the_results": {"notes": ["Through its 6 As, Ba shares faces with 2 Ca, edges with 6 Ba and 6 Pd, and corners with 12 Ca and 6 Pd. Through its 6 As, Ca shares faces with 2 Ba, edges with 6 Ca and 6 Pd, and corners with 12 Ba and 6 Pd. Through its 3 As, Pd shares edges with 3 Ba and 3 Ca, and corners with 3 Ba, 3 Ca and 6 Pd (Pd–As–Pd 120°).", "The formation energy is relative to bcc Ba, fcc Ca, fcc Pd (ferromagnetic in r²SCAN, unlike the real metal; the moments lower that metal by about 10 meV per Pd atom) and black As (not its usual form).", "No lower state came from starting with parallel or opposed spins."]}, "run_times": {"relaxation_and_ground_state": ["The learned potential PET-MAD, first guess at the structure, which DFT may not use (6 atoms): 11 s on 4 vCPUs (Intel Xeon).", "r²SCAN single point, 10 runs: from 6 s (6 atoms, 243 k-points, light settings) to 22 s (6 atoms, 81 k-points, spin-polarised) on 4 vCPUs, summing to 2.1 min.", "r²SCAN single point, 2 runs (12 atoms, 128 k-points, spin-polarised, light settings): 10 to 12 s each on 16 vCPUs (AMD EPYC).", "r²SCAN relaxation (6 atoms, 375 k-points, 5 steps): 42 s on 4 vCPUs (Intel Xeon).", "r²SCAN relaxation (6 atoms, 882 k-points, 4 steps): 12 s on 16 vCPUs (AMD EPYC).", "r²SCAN single point with band energies (6 atoms, 405 k-points, bands at 208 k-points): 15 s on 4 vCPUs (AMD EPYC).", "Together these used 22 vCPU-minutes."]}}